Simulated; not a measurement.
{"series": "Ni(CH2CHCH2)(Cp)* → Ni(cyclo[CCHCHCHCH])(CH2CHCH2)* + H* (Cp is cyclopentadienyl, C5H5) on NiSi₂(111)", "what_changes": "the layer that covers the face", "about": "These values are gathered from the members' own records, and the series may have further members that aren't given here. A pair of members is compared in the methods that have both. The methods disagree on it if two put it in opposite orders, each by more than any stated margin, and it's otherwise too close to tell if one is within that margin. Signs are counted likewise. A percentage is null where the mean size is within the margin. Agreement between methods doesn't show that they're right.", "quantities": [{"quantity": "the top above the free molecule, in eV", "methods_and_checks": ["Plane-wave PAW DFT. rev-vdW-DF2 made the structures and vibrations, from starts that learned potentials proposed, and r²SCAN+rVV10, optB88-vdW and RPBE are single points on those structures. optB88-vdW is close kin to rev-vdW-DF2, so their agreement shows little. RPBE has no dispersion, so it binds large fragments too weakly, to the slab and to each other. A star marks what is adsorbed. Energies are electronic, with no zero-point energy unless they say so. PET-MAD ran with D3 dispersion. A covered cell keeps its whole layer, and no barrier to getting through that is counted. Against 15 barriers of small molecules on Ru, Rh, Ir and NiAl, derived from measurements (three are those of functionals that match molecular beams, one of them RPBE), the mean absolute error was 0.41 eV (46% of the mean size) in rev-vdW-DF2, 0.50 (55%) in r²SCAN+rVV10, 0.35 (39%) in optB88-vdW and 0.16 (18%) in RPBE. On average rev-vdW-DF2 put the 7 from the gas 0.56 eV (77%) too low, the 5 splittings on the surface 0.29 eV (31%) too low and the 3 recombinations 0.28 eV (22%) too high. In rev-vdW-DF2, 29 differences between them of over 0.2 eV (0.87 on average) were 58% off, and 86% had the right sign. So rev-vdW-DF2 missed our pass mark (0.2 eV and 25%, with differences under 50% off and 85% right in sign). RPBE met it. Trends between faces are barely tested. No measured case had a halogen, a precursor or a large ligand, or was on Mo or a silicide. That check is of clean faces. Among spectators only two values were checked, water's binding among O on Ru and CO's barrier to burning among O on Rh (with 0.44 of a layer, against the measured 0.5), and the mean absolute error was 0.18 eV (20% of the mean size) in rev-vdW-DF2, 0.33 (37%) in r²SCAN+rVV10, 0.18 (21%) in optB88-vdW and 0.27 (30%) in RPBE. These are too few for a pass."], "members": [{"member": "none", "rev-vdW-DF2": -0.73, "r²SCAN+rVV10": -0.84, "optB88-vdW": -0.82, "RPBE": 0.73}, {"member": "N(CH3)2*, 3 in the cell, or 2.6 a nm²", "rev-vdW-DF2": -0.13, "r²SCAN+rVV10": -0.24, "optB88-vdW": -0.26, "RPBE": 2.18}, {"member": "CH3*, 6 in the cell, or 5.2 a nm²", "note": "On the lowest proposed path DFT couldn't converge this step's saddle, so the barrier is only an estimate, which may be too high or too low.", "rev-vdW-DF2": 0.15, "r²SCAN+rVV10": -0.01, "optB88-vdW": 0.03, "RPBE": 2.36}, {"member": "H*, 6 in the cell, or 5.2 a nm²", "rev-vdW-DF2": -0.65, "r²SCAN+rVV10": -0.77, "optB88-vdW": -0.68, "RPBE": 0.87}, {"member": "I*, 6 in the cell, or 5.2 a nm²", "note": "Its own record lists doubts.", "rev-vdW-DF2": 1.08, "r²SCAN+rVV10": 1.09, "optB88-vdW": 1.06, "RPBE": 3.68}, {"member": "Ni*, 18 in the cell, or 15.6 a nm²", "rev-vdW-DF2": -1.44, "r²SCAN+rVV10": -1.78, "optB88-vdW": -1.27, "RPBE": 0.68}, {"member": "Si*, 18 in the cell, or 15.6 a nm²", "note": "Its own record lists doubts. ", "r²SCAN+rVV10": -0.92, "optB88-vdW": -1.07, "RPBE": 0.45}]}]}